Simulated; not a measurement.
{"formula": "LiCa3SbO6", "space_group": "R-3c", "property": "large polarons", "method": {"name": "r²SCAN, by Fröhlich's model and Feynman's solution of it, from the band masses, the Born charges and the vibrations at Γ", "program": "dft", "known_error": "In our tests on six simple semiconductors and halides, the electrons' coupling lay within 20% of the value that follows from measurements in five (listed by Devreese, arXiv:cond-mat/0004497) and was half of it in CuCl (whose measured phonon we took from memory), and holes, edges of d or f bands and compounds of Pb, Bi or Po weren't tested."}, "notes": ["Spin–orbit coupling is left out. Where an edge is made of the levels of Sb, other than s levels, it can change that carrier's mass severalfold, and the other values change with the mass.", "Masses are in electron masses, at the polar phonons' energy from each band edge, and α is the Fröhlich coupling. The model leaves out short-range forces, which can trap a carrier whatever its α.", "Here k is in the reciprocal vectors of the cell that is given.", "The remaining notes are on the crystal's structure and ground state.", "The gap in r²SCAN is typically 20 to 30% too narrow, by our tests."], "caution": "Some of these results are doubtful; see the notes after them.", "structure": {"cell": {"a": 9.387, "c": 10.824}, "sites": [["Li", "6a", 0, 0, 0.25], ["Ca", "18e", 0.3458, 0, 0.25], ["Sb", "6b", 0, 0, 0], ["O", "36f", 0.0332, 0.1864, 0.3945]], "relaxed_in": "r²SCAN", "starting_structure": "a calculated one from the Materials Cloud three-dimensional crystals database, as copied in the data set Massive Atomic Diversity"}, "values": {"electron_frohlich_coupling": 2.31, "electron_polaron_binding_meV": 153, "electron_polaron_mass_m_e": 0.73, "hole_frohlich_coupling": null, "hole_polaron_binding_meV": null, "hole_polaron_mass_m_e": null, "mean_longitudinal_polar_phonon_meV": 64}, "ground_state": {"method": "r²SCAN", "program": "dft", "energy_above_hull_meV_per_atom": 0, "magnetic_order": "none"}, "notes_on_the_results": {"notes": ["ε∞ is 3.41 and ε₀ is 15.6, and 1/ε∞ − 1/ε₀, as a mean over directions, is 0.228. The longitudinal polar modes that screen most lie between 40 and 90 meV.", "Electrons, at Γ: the conductivity mass is 0.46, and α uses ⟨√m⟩² = 0.46. Summed over the polar modes, α is 2.31, and with a mean phonon of 64 meV the length √(ħ/2mω) is 11.4 Å. The polaron is bound by 153 meV, and its mass is 0.73.", "Holes, at the zone-boundary point k = (0.5, 0.5, 0): the conductivity mass is 2.7, and α uses ⟨√m⟩² = 3.4. Summed over the polar modes, α is 6.29, and with a mean phonon of 64 meV the length √(ħ/2mω) is 4.2 Å. The polaron is bound by 452 meV, and its mass is 51. With the band's anisotropy, the coupling is taken to add to the polaron's mass as α = 7.35 would in a round band. By direction and band, the masses run from about 1.8 to 11 or more, so one mass stands for them only roughly. The polaron's binding and mass are unsure, since so strongly coupled a carrier may well trap itself and hop, which a large polaron's model doesn't describe. None of these numbers for the holes counts as a value, since in r²SCAN another valley at a point near k = (0, 0, 1.37), or a flat stretch of the band, lies within 0.05 eV of their edge, and the model leaves that out."]}, "run_times": {"this_property": ["r²SCAN DFPT Γ-point phonons, permittivity and Born charges with their ground state (22 atoms, 54 k-points, further k-points of its own for the field's response): 35 s on 16 vCPUs (AMD EPYC).", "r²SCAN single point with band energies, 2 runs (22 atoms, 54 k-points): 10 s (bands at 56 k-points) and 15 s (bands at 105 k-points) on 16 vCPUs (AMD EPYC).", "r²SCAN single point with band energies (22 atoms, 54 k-points, bands at 6 k-points): 11 s on 4 vCPUs (AMD EPYC).", "Together these used 17 vCPU-minutes."]}}